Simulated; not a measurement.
{"formula": "K3MnCr2S6", "space_group": "C2/m", "property": "refractive index and optical absorption", "method": {"name": "r²SCAN by independent particles, moved to HSE06's gap, without excitons, local fields, phonons or spin–orbit coupling", "program": "dft", "known_error": "Our tests don't cover a spectrum that fails its checks."}, "notes": ["HSE06 can open a false gap in a magnetic chalcogenide, pnictide or intermetallic compound of V, Cr, Fe, Co or Ni that is really a metal, or make a real gap far too wide: in one of our tests three times the measured one.", "Coordinates of k are in the reciprocal axes of the conventional cell.", "The remaining notes are on the crystal's structure and ground state.", "r²SCAN can choose the wrong magnetic order, or give one to a crystal that really has none."], "caution": "Some of these results are doubtful; see the notes after them.", "values": {"refractive_index_at_589_nm": null, "onset_of_direct_absorption_at_1_per_μm_eV": null}, "structure": {"cell": {"a": 6.295, "b": 11.105, "c": 7.392, "beta": 106.09}, "sites": [["K", "2a", 0, 0, 0], ["K", "4g", 0, 0.337, 0], ["Mn", "2d", 0, 0.5, 0.5], ["Cr", "4h", 0, 0.1687, 0.5], ["S", "4i", 0.2274, 0, 0.6711], ["S", "8j", 0.2314, 0.3278, 0.6834]], "relaxed_in": "r²SCAN", "starting_structure": "a calculated one from the Alexandria database"}, "ground_state": {"method": "r²SCAN", "program": "dft", "energy_above_hull_meV_per_atom": 38, "magnetic_order": "ferromagnetic", "kind_of_order_is_decided_in_this_method": false}, "notes_on_the_results": {"notes": ["The unshifted direct gap is under 0.15 eV. The dipoles grow as one over that gap, and a shift doesn't shrink them, so the absorption near the edge can be far too high. So none of the figures in these notes is given as a value.", "Optical spectrum by independent particles, in the DFT code with r²SCAN, without excitons, local fields, phonons or spin–orbit coupling. Every transition is moved up by 0.70 eV, which makes the least direct gap 0.82 eV, as in HSE06. The band gap in HSE06 is 0.80 eV, and without phonons nothing is absorbed between the two.", "The transition across r²SCAN's least direct gap, at a point near k = (0.48, 0, −0.49), is forbidden or nearly so: its Kane energy 2|p|²/m is under 0.01 eV. No transition at that point up to 3.0 eV higher has a mean Kane energy of 1 eV.", "Averaged over polarisations, absorption reaches 1 per μm (10⁴ cm⁻¹) at 0.96 eV, which is 0.16 eV above the band gap of 0.80 eV, and 10 per μm at 1.75 eV. At 589 nm (2.10 eV) it is 6.5 per μm.", "Some polarisation reaches 1 per μm at 0.93 eV, and at 1.11 eV all of them do, a spread of 0.18 eV. The first polarisation lies nearly perpendicular to the bc plane and the last perpendicular to the ab plane, 78° apart.", "Up to 8 eV, the mean ε₂, smoothed by 0.1 eV, has 5 peaks, of which the lowest in energy and the most prominent are 1.1 at 1.1 eV, 3.5 at 2.3 eV, 6.8 at 3.5 eV and 7.2 at 5.1 eV.", "With the ions held, the mean permittivity is 6.89 in the static limit, for a long-wave index of 2.62 and a birefringence of 0.404. At 589 nm the mean refractive index is 2.88 (2.40 nearly perpendicular to the ab plane, 2.93 along b and 3.24 at 6° from a), with a birefringence of 0.838. That photon's energy lies above the direct gap, so the index there is the real part of a complex one, and can change fast with the wavelength. The mean index doesn't rise from 656 nm to 486, where it is 2.65 and 2.43, so it has no Abbe number.", "Sunlight (AM1.5G) offers 54.5 mA/cm² above the band gap of 0.80 eV, of which a film 500 nm thick on a mirror, with no reflection at its front, absorbs 35.2. With only the radiative loss of a perfect absorber with that gap, the film's efficiency would be 16.4%.", "The shift exceeds the gap that it corrects, so the strength of the absorption near the edge is uncertain. In a magnet one shift for all transitions is crude, and those within an ion's own shell, which colour many such crystals, are missing.", "The remaining notes are on the crystal's structure and ground state.", "The magnetic order is undecided, since the lowest states are too close to rank with confidence.", "The gap depends on the order: in r²SCAN and on the same k-points, another state, with opposed spins and no net moment, has a gap that is 0.14 eV wider.", "Calculated moments can open a gap as narrow as this crystal's in one that is really a metal, as r²SCAN's do in TaSe₂, though a real gap may also be wider."]}, "run_times": {"this_property": ["HSE06 single point with band energies, 3 runs (12 atoms, 30 k-points, spin-polarised): from 40 s (bands at 6 k-points) to 74 s (bands at 9 k-points) on 16 vCPUs (Intel Xeon), summing to 2.9 min.", "PBEsol+U single point, 6 runs (12 atoms, 12 k-points, spin-polarised): 8 to 12 s each on 4 vCPUs (Intel Xeon), summing to 60 s.", "PBEsol+U search for the lowest filling of the orbitals (12 atoms, 12 k-points, spin-polarised, light settings): 13 s on 4 vCPUs (Intel Xeon).", "r²SCAN single point with independent-particle optics (12 atoms, 192 k-points, 121 bands, k·p interpolation between the k-points, spin-polarised): 92 s on 16 vCPUs (Intel Xeon).", "r²SCAN single point with independent-particle optics (12 atoms, 192 k-points, 1 k-point for the optics, 31 empty bands, spin-polarised): 58 s on 16 vCPUs (Intel Xeon).", "Together these used 90 vCPU-minutes."]}}